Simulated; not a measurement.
{"formula": "Cu2BeSiTe4", "space_group": "I-42m", "property": "surface energy and band edges", "of": {"face": "(1 0 1)", "termination": "half a plane of Be, with Te at 0.62 Å beneath it as cut"}, "method": {"name": "r²SCAN+rVV10 on a slab, with HSE06 for the band edges that are marked so", "program": "dft", "known_error": "In our tests on ten faces, ionisation energies were on average 0.4 eV off in HSE06 and 0.8 in r²SCAN, and up to 1.1 and 1.7 too low (MgO), and seven faces' affinities 0.3 and 0.4 eV off on average, and up to 0.9 and 1.2; the surface energy is untested."}, "notes": ["The cut leaves half of one plane on each side, and a face that ends in a whole plane can have very different values.", "The cut breaks 5.2 Be–Te (2.48 Å) and 5.2 Cu–Te (2.53 Å) bonds per nm², for the two new faces together.", "The slab is bare and stoichiometric. A learned potential (PET-OMat) chose its cut and starting positions, from which r²SCAN+rVV10 relaxed it, with its middle held. A reconstruction may have been missed.", "The remaining notes are on the crystal's structure and ground state.", "The ground state's two gaps alone don't show whether spin–orbit coupling has inverted the bands.", "r²SCAN+rVV10 puts Cu's and Ag's filled d levels too high, so such a compound's gap is typically 0.6 to 1.1 eV too narrow, and can close.", "With spin–orbit coupling a gap in r²SCAN+rVV10 is usually too narrow, unless the bands are inverted, so it needn't be nearer the real one than the gap without."], "caution": "Some of these results are doubtful; see the notes after them.", "structure": {"cell": {"a": 5.786, "c": 11.838}, "sites": [["Cu", "4d", 0, 0.5, 0.25], ["Be", "2a", 0, 0, 0], ["Si", "2b", 0, 0, 0.5], ["Te", "8i", 0.244, 0.244, 0.1245]], "relaxed_in": "r²SCAN+rVV10", "starting_structure": "a calculated one, made by putting other elements into a structure from the Materials Project or the Crystallography Open Database and relaxing it with the learned potential PET-OMat", "slab": {"atoms": 64, "thickness_A": 20.8, "surface_cell": {"a": 5.79, "b": 13.18, "gamma": 90.0}}}, "values": {"surface_energy_J_per_m2": 0.59, "ionisation_energy_eV": 4.79, "electron_affinity_eV": 4.47, "ionisation_energy_hse06_eV": 5.19, "electron_affinity_hse06_eV": 4.37, "gap_at_face_eV": 0.31, "tensile_surface_stress_averaged_over_directions_N_per_m": 0.1, "outer_atoms_move_out_from_slab_middle_A": {"Be": -2.26}}, "ground_state": {"method": "r²SCAN+rVV10", "program": "dft", "energy_above_hull_meV_per_atom": 33, "magnetic_order": "none"}, "notes_on_the_results": {"notes": ["Relaxing forms new Cu–Be bonds of 2.48 Å.", "It moves Be atoms by up to 2.6 Å, so the values are of a face that has rearranged, and may no longer end as it was cut.", "The values leave out spin–orbit coupling, which takes the crystal's gap from 0.31 to 0.15 eV, and can move both band edges. If it inverts the bands, the real face may have states that cross the gap."]}, "run_times": {"this_property": ["The learned potential PET-OMat, first guess at the structure, which DFT may not use (8 atoms): 9 s on 4 vCPUs (Intel Xeon).", "The learned potential PET-OMat, screening and relaxations of candidate slabs, 3 runs (at most 128 atoms): from 46 s (1 face) to 4.1 min (13 faces) on 16 vCPUs, summing to 5.7 min.", "r²SCAN+rVV10 relaxation in a fixed cell, 2 runs (cell with vacuum): 4 s (24 atoms, 16 k-points, 4 steps) and 6 s (40 atoms, 8 k-points, 6 steps) on one H100 GPU.", "r²SCAN+rVV10 relaxation in a fixed cell, 5 runs (cell with vacuum): from 32 s (32 atoms, 16 k-points, 2 steps) to 3.7 min (64 atoms, 21 k-points, 5 steps) on 16 vCPUs (AMD EPYC), summing to 11 min.", "r²SCAN+rVV10 single point, 6 runs: from 16 s (8 atoms, 170 k-points) to 1.9 min (40 atoms, 10 k-points, cell with vacuum) on 4 vCPUs, summing to 4.5 min.", "r²SCAN+rVV10 single point, 7 runs: from 31 s (32 atoms, 25 k-points, cell with vacuum) to 4.8 min (64 atoms, 40 k-points, cell with vacuum) on 16 vCPUs (AMD EPYC), summing to 11 min.", "r²SCAN+rVV10 single point with band energies, 3 runs (cell with vacuum): from 50 s (32 atoms, 25 k-points, bands at 28 k-points) to 6.1 min (64 atoms, 40 k-points, bands at 18 k-points) on 16 vCPUs (AMD EPYC), summing to 9.9 min.", "r²SCAN+rVV10 single point with band energies, 2 runs (8 atoms, bands at 1 k-point): 10 s (75 k-points) and 12 s (5×5×5 k-mesh) on 4 vCPUs (AMD EPYC).", "HSE06 single point with band energies (8 atoms, 75 k-points, bands at 3 k-points): 35 s on 16 vCPUs (AMD EPYC).", "HSE06 single point, 2 runs: 21 s (8 atoms, 75 k-points) and 5.2 min (24 atoms, 9 k-points, cell with vacuum) on 16 vCPUs (AMD EPYC).", "HSE06 single point, 2 runs (cell with vacuum): 53 min (48 atoms, 6 k-points) and 1.7 h (40 atoms, 8 k-points) on 32 vCPUs (AMD EPYC).", "Together these used 95 vCPU-hours and 10 s of an H100.", "These runs were for 3 cuts of its faces together."]}}